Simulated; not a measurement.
{"formula": "CeAgAsO", "space_group": "P4/nmm", "property": "band gap", "method": {"name": "HSE06, without phonons or spin–orbit coupling", "program": "dft", "known_error": "In our tests HSE06 closed several narrow gaps, of up to 0.3 eV, and an optical one of 0.75 eV. A zero can also be false where the real crystal has a lower symmetry."}, "notes": ["The calculation keeps the crystal's symmetry, so it could miss a gap that needs orbitals or charges to order, or atoms to pair.", "The remaining notes are on the crystal's structure and ground state.", "r²SCAN leaves the 4f electron of trivalent Ce at the Fermi level, which can make an insulator a metal. A partly filled 4f shell has several states in r²SCAN, and a calculation can end in one that is up to 0.1 eV per atom above the lowest.", "r²SCAN puts Cu's and Ag's filled d levels too high, so such a compound's gap is typically 0.6 to 1.1 eV too narrow, and can close."], "values": {"band_gap_eV": 0.0}, "structure": {"origin_choice": 2, "cell": {"a": 3.991, "c": 8.946}, "sites": [["Ce", "2c", 0.25, 0.25, 0.3617], ["Ag", "2a", 0.75, 0.25, 0], ["As", "2c", 0.25, 0.25, 0.7955], ["O", "2b", 0.75, 0.25, 0.5]], "relaxed_in": "r²SCAN", "starting_structure": "a calculated one, made by putting other elements into a structure from the Materials Project or the Crystallography Open Database and relaxing it with the learned potential PET-OMat"}, "ground_state": {"method": "r²SCAN", "program": "dft", "energy_above_hull_meV_per_atom": 0, "band_gap_eV": 0.0, "magnetic_order": "none"}, "notes_on_the_results": {"notes": ["The valence and conduction bands overlap, by at least 0.21 eV."]}, "run_times": {"this_property": ["HSE06 single point with band energies (8 atoms, 147 k-points, bands at 7 k-points): 2.1 min on 16 vCPUs (Intel Xeon).", "HSE06 single point (8 atoms, 147 k-points): 86 s on 16 vCPUs (Intel Xeon).", "Together these used 57 vCPU-minutes."]}}